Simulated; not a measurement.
{"formula": "MnGe", "space_group": "P2_13", "property": "Raman spectrum", "method": {"name": "harmonic modes at Γ, from force constants by displacements in r²SCAN", "program": "The DFT code, with our own scripts for the modes and their symmetries", "known_error": "In our tests on 8 metals, half of 23 measured Raman lines were met within 2.1%, but three were 13 to 15% off."}, "notes": ["Only a few kinds of bond are examined in naming a mode's motion, so it may also stretch others.", "The lines' areas aren't calculated.", "The magnetic order has less symmetry than the atoms, and the modes are averaged over its domains, so any splitting that it causes is left out.", "Scattering by magnons is left out.", "The k-points can move a metal's low modes far: in our tests a denser mesh raised one by half in one metal, and made a large imaginary one real in another.", "The remaining notes are on the crystal's structure and ground state.", "A real form can lie above another if it is made at high pressure or temperature. DFT can also misrank two forms, as r²SCAN puts rutile above anatase, and hcp Co above bcc.", "A non-collinear magnetic order, of which none was calculated, may be lower.", "r²SCAN can give a metal moments that are too large, or that the real one lacks, and can choose the wrong order.", "r²SCAN's large moments on Mn made several metals' volumes over 5% too large in our tests."], "caution": "Some of these results are doubtful; see the notes after them.", "values": {"lines_allowed_by_symmetry": 9, "strongest_line_cm-1": null, "strongest_line_percent_of_area": null, "strongest_line_efficiency_1e-9_per_cm_per_sr": null, "total_efficiency_1e-9_per_cm_per_sr": null, "lines": [{"frequency_cm-1": 109, "symmetry": "E", "kinetic_energy_and_motion": "Ge 76%, Mn 24%"}, {"frequency_cm-1": 119, "symmetry": "T", "kinetic_energy_and_motion": "Ge 67%, Mn 33%"}, {"frequency_cm-1": 137, "symmetry": "T", "kinetic_energy_and_motion": "Ge 76%, Mn 24%"}, {"frequency_cm-1": 187, "symmetry": "A", "kinetic_energy_and_motion": "Mn 60%, Ge 40%; stretches Mn–Ge"}, {"frequency_cm-1": 197, "symmetry": "T", "kinetic_energy_and_motion": "Mn 74%, Ge 26%; stretches Mn–Ge"}, {"frequency_cm-1": 201, "symmetry": "E", "kinetic_energy_and_motion": "Mn 76%, Ge 24%; stretches Mn–Ge"}, {"frequency_cm-1": 208, "symmetry": "A", "kinetic_energy_and_motion": "Ge 60%, Mn 40%"}, {"frequency_cm-1": 219, "symmetry": "T", "kinetic_energy_and_motion": "Mn 79%, Ge 21%; stretches Mn–Ge"}, {"frequency_cm-1": 269, "symmetry": "T", "kinetic_energy_and_motion": "Ge 54%, Mn 46%; stretches Mn–Ge"}], "optical_modes_by_where_symmetry_allows_them": {"Raman": "2A + 2E", "Raman and infrared": "5T"}}, "structure": {"cell": {"a": 4.855}, "sites": [["Mn", "4a", 0.3619, 0.3619, 0.3619], ["Ge", "4a", 0.6558, 0.6558, 0.6558]], "relaxed_in": "r²SCAN", "starting_structure": "a calculated one from the Materials Project"}, "ground_state": {"method": "r²SCAN", "program": "dft", "energy_above_hull_meV_per_atom": 88, "magnetic_order": "antiferromagnetic"}, "notes_on_the_results": {"notes": ["In r²SCAN the crystal has no gap, so any laser would be in resonance.", "A separate calculation of its harmonic spectrum, by frozen waves, found no imaginary mode at its own wavevectors.", "The remaining notes are on the crystal's structure and ground state.", "Another structure of this formula, one built by analogy with a form of NiGe, in space group P6_3/mmc, lies 57 meV per atom below the crystal.", "In its magnetic order, a distortion strains the crystal by up to 1.0% and shifts atoms by up to 0.04 Å, which is averaged out in the structure that is given."]}, "run_times": {"this_property": ["r²SCAN finite-difference Γ-point phonons with their ground state (16 atoms, 350 k-points, spin-polarised): 2.4 h on 16 vCPUs (AMD EPYC)."]}}